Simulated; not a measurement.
{"property": "migration barrier of a dopant or an impurity", "host": "SnO2", "host_structure": "rutile", "guest": "Ru", "defect": "interstitial Ru", "charge": 3, "unpaired_electrons": 1, "choice_of_charge": "A rough first look in r²SCAN tried the charges +4, +3, +2 and +1, and set aside +1, for which it had no lowest form that held its carriers. This one was taken as the lowest of the rest over part of the gap. It needn't be the stable one at a given Fermi level.", "definition": "The highest point of the lowest path that was found on which the guest can travel without end in at least one direction, counted from the defect's lowest form (a form is a relaxed local minimum), at a fixed charge and spin. As for diffusion in equilibrium, the path needn't pass through that form, though a guest that starts there has to get out of it first. The guest may take a host atom's site while that atom stays beside it (within 3.3 Å for the lowest form, unless the path has a lower one, and about 4.7 Å on the way, or 0.3 Å more in the larger cell). It leaves out the energy to form the defect, and any trapping at others.", "method": "Plane-wave PAW DFT in our DFT code, on the host's r²SCAN lattice, with the supercell fixed and all atoms free. Forms were relaxed from many starts and joined by climbing-image elastic bands, in r²SCAN at 420 eV, in 72 sites with one mean-value k-point. The search then went on from its low forms and hops in 270 sites with one mean-value k-point. In all it took 260 relaxations and 192 bands in r²SCAN. r²SCAN's barrier is from single points on the deciding structures, at 520 eV with 2×2×2 k-points. HSE06's adds to each of those the change from r²SCAN to HSE06 in the 72-site cell, where both relaxed the forms and the bands. HSE06 had no search of its own. The number of unpaired electrons was held, and a path on which it changes could be lower. A charged cell has a uniform background, and no correction, which would nearly cancel in a barrier. There is no zero-point, thermal, spin–orbit or added dispersion term.", "known_errors": "Against measured barriers of interstitials, r²SCAN missed 13 in covalent semiconductors, mostly silicon, by 0.11 eV on average (at worst 0.75 too low); 5 of H, Li and He in TiO₂, SnO₂ and In₂O₃ by 0.42 eV on average (at worst 1.15 too low); and 10 loosely measured ones, most in nitrides, by 0.43 eV on average (at worst 1.15 too low). HSE06 did about as well. None was of a halogen or in HfO₂, ZrO₂ or Al₂O₃, and a measured barrier can include trapping or be along a harder direction. The search can miss a lower form or path. A second one, with other random starts and twice the effort, moved 3 of 97 barriers by over 0.1 eV. VASP, on the same structures, came within 0.02 eV of 18 r²SCAN barriers of closed-shell defects in hosts with a gap, on average, and 0.11 at worst.", "doubts": ["Some of these results are doubtful; see the notes after them."], "migration_barrier_eV": {"r2SCAN": 2.12, "HSE06": 2.35}, "r2SCAN_barrier_is_for_travel": "along [1 -1 0]", "directions": {"about": "These are r²SCAN's as relaxed, and those by extent count from form A. Directions and planes are in the conventional cell, and stand for their equivalents, which together may span more dimensions than one path does. All but the lowest had a lighter search, and so are upper bounds.", "r2SCAN_barriers_by_extent_of_travel_eV": {"along [1 -1 0]": 2.12, "in all three dimensions": 2.25}}, "path": {"about": "Structures and energies here are r²SCAN's as relaxed, before the final single points, and energies count from form A. A letter stands for all of a form's copies by symmetry, and a hop may be taken either way. Up to five of the lowest forms are listed, with those on the path. Other atoms than those named may lie well off their sites.", "forms": {"A": {"r2SCAN_energy_eV": 0.0, "is": "Ru between the sites. Nearest to the guest are 6 O at 1.97 to 2.11 Å."}, "B": {"r2SCAN_energy_eV": 1.42, "is": "Ru on a site of Sn, with a displaced Sn atom 2.5 Å from it. Nearest to the guest are 6 O at 1.92 to 2.30 Å."}, "C": {"r2SCAN_energy_eV": 1.47, "is": "Ru between the sites. Nearest to the guest are 6 O at 1.92 to 2.22 Å."}, "D": {"r2SCAN_energy_eV": 1.51, "is": "Ru on a site of Sn, with a displaced Sn atom 2.8 Å from it. Nearest to the guest are 6 O at 1.94 to 2.29 Å."}}, "hops": [{"hop": 1, "between": ["C", "A"], "largest_moves": "Ru by 1.7 Å", "r2SCAN_energies_along_it_eV": [1.47, 2.12, 1.93, 1.49, 1.13, 0.33, 0.0], "is_the_highest": true, "its_moments_or_occupations_change_on_the_way": true}], "a_sequence_of_hops_that_repeats": [1, 1], "at_the_highest_saddle": "Nearest to the guest are 5 O at 1.88 to 2.25 Å."}, "other_spins_with_energies_over_this_lowest_form": [{"unpaired_electrons": 3, "lowest_form_eV": {"r2SCAN": 1.11, "HSE06": 1.19}, "top_of_its_path_eV": {"r2SCAN": 1.95, "HSE06": 2.03}}], "r2SCAN_as_relaxed_by_sites_in_the_supercell_eV": {"72": 2.2, "270": 2.12, "72, for the larger cell's form and saddle": 2.44}, "structures": {"about": "The cells are the host's r²SCAN ones. The atoms are those within 4.5 Å of the guest, in Å from it, as r²SCAN relaxed them. The saddle needn't lie beside the lowest form.", "space_group": "P4_2/mnm (136)", "conventional_cell_ang": [[4.76, 0.0, 0.0], [0.0, 4.76, 0.0], [0.0, 0.0, 3.2]], "supercell_ang": [[14.28, 0.0, 0.0], [0.0, 14.28, 0.0], [0.0, 0.0, 16.002]], "lowest_form": ["Ru 0.00 0.00 0.00", "O -1.09 -1.65 0.00", "O 1.09 1.65 0.00", "O -1.32 0.83 1.42", "O 1.31 -0.83 -1.42", "O 1.31 -0.83 1.42", "O -1.31 0.83 -1.42", "Sn 2.71 0.05 0.00", "Sn -2.71 -0.05 0.00", "Sn 0.00 -2.56 1.64", "Sn 0.00 2.56 1.64", "Sn 0.00 -2.56 -1.64", "Sn 0.00 2.57 -1.64", "O 0.94 -3.33 0.00", "O -0.94 3.33 0.00", "O -0.90 -1.48 -3.15", "O 0.89 1.48 -3.15", "O 0.89 1.48 3.15", "O -0.90 -1.48 3.15", "O 3.33 0.93 -1.66", "O -3.33 -0.93 -1.66", "O 3.33 0.93 1.66", "O -3.34 -0.93 1.66", "Sn 2.34 0.02 -3.21", "Sn -2.35 -0.02 -3.21", "Sn 2.34 0.02 3.22", "Sn -2.35 -0.02 3.22", "O 3.88 -1.52 0.00", "O -3.89 1.52 0.00", "O 1.47 3.91 1.60", "O -1.48 -3.91 1.60", "O -1.48 -3.91 -1.60", "O 1.47 3.91 -1.60"], "highest_saddle": ["Ru 0.00 0.00 0.00", "O -0.23 0.04 -1.86", "O -0.22 0.00 1.87", "O 2.04 -0.31 -0.01", "O -0.62 -2.16 0.01", "O -2.23 -0.26 0.01", "Sn 1.26 2.21 0.00", "O -0.72 2.50 -0.01", "Sn -1.74 -1.45 -1.71", "Sn -1.74 -1.46 1.73", "O 1.85 2.08 1.84", "O 1.85 2.08 -1.84", "Sn 0.77 1.09 3.31", "Sn 0.78 1.10 -3.31", "O 1.66 -2.75 -1.60", "O 1.66 -2.75 1.60", "Sn 3.11 -1.29 1.61", "Sn 3.11 -1.29 -1.61", "Sn 0.80 -3.73 0.00", "O 2.20 -0.37 3.22", "O 2.20 -0.37 -3.22", "O -3.05 1.98 -1.60", "O -3.05 1.98 1.61", "O -0.74 -2.31 -3.24", "O -0.74 -2.32 3.26", "O -0.69 2.53 3.18", "O -0.69 2.53 -3.18", "Sn -3.98 1.10 0.00", "O -2.59 -0.43 -3.24", "O -2.59 -0.43 3.25", "Sn -1.68 3.50 1.64", "Sn -1.68 3.50 -1.64", "O -3.14 -2.82 -1.57"]}, "notes_on_the_results": {"doubts": ["r²SCAN's barrier changed by -0.32 eV from the smaller supercell to the larger, so it may not be converged in the cell's size.", "If the spin changes on the way, to 3 unpaired electrons, the barrier in r²SCAN could be as low as 1.95 eV. The crossing between the spins wasn't calculated.", "If the spin changes on the way, to 3 unpaired electrons, the barrier in HSE06 could be as low as 2.03 eV. The crossing between the spins wasn't calculated."]}, "warnings_in_any_run_including_those_set_aside": {"cutoff_below_recommended": "The cutoff of 420 eV is below the recommended 500 eV.", "changed_orbitals": "An atom's p, d or f electrons moved to other orbitals or atoms between two SCF runs.", "changed_spin": "The magnetic moment of an atom or the cell changed by 0.5 Bohr magnetons between two SCF runs.", "lost_moment": "An atom or the cell lost its initial magnetic moment.", "neb_electronic_states": "The barrier may be based on energies from two different electronic states.", "band_order_not_read": "Two electronic states cross at the path's highest point.", "neb_end_point": "The last end point is at least 0.567 eV higher than another geometry on the same side of the energy maximum, so the barrier from this end point is underestimated.", "barrier_in_doubt": "The barrier may be inaccurate."}, "run_times": ["a first look at one charge, with several r²SCAN relaxations side by side, in our DFT code (73 atoms): 540 s on 16 vCPUs (AMD EPYC).", "a stretch of the search, which is many r²SCAN relaxations and elastic bands, in our DFT code, 6 runs (73 atoms): 1,695 to 6,596 s each on 16 vCPUs (AMD EPYC).", "a stretch of the search, which is many r²SCAN relaxations and elastic bands, in our DFT code, 8 runs (73 to 271 atoms): 1,368 to 7,784 s each on 32 vCPUs (AMD EPYC).", "r²SCAN single point, in our DFT code, 6 runs (73 atoms): 15 to 28 s each on 16 vCPUs (AMD EPYC).", "r²SCAN single point, at the higher cutoff and on the finer mesh, in our DFT code, 6 runs (271 atoms): 827 to 1,921 s each on 16 vCPUs (AMD EPYC).", "relaxations in r²SCAN and then in HSE06, in our DFT code, 2 runs (73 atoms): 199 to 216 s each on 16 vCPUs (AMD EPYC).", "elastic bands in r²SCAN and then in HSE06, with their ends' relaxations, in our DFT code, 4 runs (73 atoms): 1,311 to 4,979 s each on 16 vCPUs (AMD EPYC).", "HSE06 single point, in our DFT code, 2 runs (73 atoms): 120 to 165 s each on 16 vCPUs (AMD EPYC)."]}